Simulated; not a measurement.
{"formula": "Tl2CeAs2O6", "space_group": "C2/m", "property": "effective masses", "method": {"name": "r²SCAN+rVV10 without spin–orbit coupling or phonons, as the bare bands' conductivity masses, averaged over each edge's carriers at 300 K", "program": "The DFT code and BoltzTraP2 26.3.1"}, "notes": ["The layers lie in the ab plane.", "A carrier's mass is the harmonic mean over directions.", "The distance to the next band is the least at one k-point, among the states within 0.1 eV of the edge.", "A density-of-states mass gives the effective density of states at 300 K, and can lie under the conductivity mass where a band isn't parabolic.", "Spin–orbit coupling on its heavy atoms can change the masses markedly.", "Values are capped at 50 mₑ. A heavier mass is only rough, and the interpolation's noise can make it far too light.", "Coordinates of k are in the reciprocal axes of the conventional cell."], "caution": "Some of these results are doubtful; see the notes after them.", "values": {"electron_mass_mₑ": "over 50", "electron_masses_by_direction_mₑ": {"at 8° from the normal to the ab plane": "over 50", "at 8° from a": "over 50", "along b": "over 50"}, "electron_mass_within_layers_mₑ": "over 50", "electron_density_of_states_mass_mₑ": 45, "effective_density_of_conduction_states_at_300_K_per_cm3": 7.5e+21, "conduction_bottom_at": "zone-boundary point k = (1, 0, −0.5)", "distance_to_the_next_conduction_band_eV": 0.14, "hole_mass_mₑ": 0.94, "hole_masses_by_direction_mₑ": {"at 6° from the normal to the ab plane": 0.53, "along b": 1.1, "at 6° from a": 2.7}, "hole_mass_within_layers_mₑ": 1.5, "hole_density_of_states_mass_mₑ": 1.2, "effective_density_of_valence_states_at_300_K_per_cm3": 3.2e+19, "valence_top_at": "zone-boundary point k = (1, 0, 0)", "distance_to_the_next_valence_band_eV": 1.14}, "structure": {"cell": {"a": 9.371, "b": 5.969, "c": 7.155, "beta": 108.8}, "sites": [["Tl", "4i", 0.2237, 0, 0.6518], ["Ce", "2a", 0, 0, 0], ["As", "4i", 0.4052, 0, 0.262], ["O", "4i", 0.2495, 0, 0.0448], ["O", "8j", -0.0162, 0.275, 0.7766]], "relaxed_in": "r²SCAN+rVV10", "starting_structure": "a calculated one from the Alexandria database"}, "ground_state": {"method": "r²SCAN+rVV10", "program": "dft", "energy_above_hull_meV_per_atom": 51, "magnetic_order": "none"}, "notes_on_the_results": {"notes": ["The conduction band comes within 0.02 eV of its bottom at the zone-boundary point k = (1, 0, 0) too.", "Electrons, whose edge lies at the zone-boundary point k = (1, 0, −0.5): 270 mₑ at 8° from the normal to the ab plane, 440 at 8° from a and 1500 along b, with a harmonic mean of 450. Within the layers the mass runs from 430 mₑ along a to 1500 along b, with a harmonic mean of 670. Their band comes within 0.02 eV of that edge at the zone-boundary point k = (1, 0, 0), where the gap counts as direct. Their density-of-states mass, with all bands and valleys, is 44.8 mₑ. At the edge's own wavevector, the next band lies 0.19 eV higher. Among the states within 0.1 eV of the edge, that vertical distance falls to about 0.14 eV.", "The gap of these bands, 0.88 eV, is well under HSE06's with spin–orbit coupling, 1.85, so their edges may be other states than the real ones, or have other shapes.", "The conduction band may be cerium's 4f, which r²SCAN misplaces.", "The remaining notes are on the crystal's structure and ground state.", "The crystal's relaxation moved far from the starting structure.", "At its size, the gap in r²SCAN+rVV10 is typically 20 to 40% too narrow, by our tests, and can be under half the real one."], "on_the_method": {"known_error": "We have no test on bands as narrow as its electrons', whose masses depend strongly on the functional, and whose real carriers often hop as small polarons."}}, "run_times": {"this_property": ["r²SCAN+rVV10 single point with band energies, 5 runs (11 atoms, 144 k-points): from 6 s (bands at 82 k-points) to 19 s (bands at 220 k-points) on 16 vCPUs, summing to 70 s.", "r²SCAN+rVV10 single point with band energies (11 atoms, 144 k-points, bands at 1 k-point): 17 s on 4 vCPUs (Intel Xeon).", "BoltzTraP2, band interpolation and Boltzmann transport (11 atoms, 7 bands, 441 irreducible k-points): 7 s on 4 vCPUs (Intel Xeon).", "Together these used 20 vCPU-minutes."]}}